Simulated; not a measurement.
{"formula": "Ca4Al6O12(SO4)", "space_group": "I-4", "property": "surface energy and band edges", "of": {"face": "(1 0 1)", "terminations": ["half a plane of O, with 2 Al at 0.20 Å, O at 0.37 Å and 2 O at 0.52 Å beneath it as cut", "half a plane of O, with O2S at 1.44 Å beneath it as cut"]}, "method": {"name": "r²SCAN on a slab", "program": "dft"}, "notes": ["The cut leaves half of one plane on each side, and a face that ends in a whole plane can have very different values.", "The slab's two sides differ, so its energy and stress are their means, and any pair of numbers is in the order of the terminations.", "The slab is bare and stoichiometric. A learned potential (PET-OMat) chose its cut.", "The remaining notes are on the crystal's structure and ground state.", "The gap in r²SCAN is typically 20 to 30% too narrow, by our tests."], "caution": "Some of these results are doubtful; see the notes after them.", "structure": {"cell": {"a": 9.232, "c": 9.31}, "sites": [["Ca", "8g", 0.2032, 0.2689, 0.0317], ["Al", "2a", 0, 0, 0], ["Al", "2b", 0, 0, 0.5], ["Al", "8g", 0.0131, 0.2489, 0.7458], ["S", "2c", 0, 0.5, 0.25], ["O", "8g", 0.0156, 0.3697, 0.1585], ["O", "8g", 0.0283, 0.841, 0.9057], ["O", "8g", 0.0701, 0.1474, 0.5978], ["O", "8g", 0.1477, 0.663, 0.7008]], "relaxed_in": "r²SCAN", "starting_structure": "a calculated one from the Alexandria database", "slab": {"atoms": 162, "thickness_A": 19.7, "surface_cell": {"a": 8.02, "b": 15.32, "gamma": 80.2}}}, "values": {"mean_surface_energy_J_per_m2": null, "ionisation_energy_eV": null, "electron_affinity_eV": null}, "ground_state": {"method": "r²SCAN", "program": "dft", "energy_above_hull_meV_per_atom": 18, "magnetic_order": "none"}, "notes_on_the_results": {"notes": ["As cut, the slab has an electric field inside, from a polar cut or from charge that passes between its sides, and it wasn't relaxed. Another termination of this face needn't have one. Such a field tilts a slab's levels, and makes its energy depend on its thickness. So its figures are unreliable, and none is given as a value.", "The cut breaks 4.1 Ca–O (2.29 to 2.33 Å), 3.3 Al–O (1.75 to 1.76 Å) and 0.8 S–O (1.48 Å) bonds per nm², besides 1.7 Ca–O (3.00 Å) contacts, for the two new faces together.", "The remaining notes are on the crystal's structure and ground state.", "Another structure of this formula, one from the Materials Project in space group Aem2, lies 8 meV per atom below the crystal."], "on_the_method": {"known_error": "None applies, since it gives no value."}}, "run_times": {"this_property": ["The learned potential PET-OMat, first guess at the structure, which DFT may not use (27 atoms): 14 s on 4 vCPUs (AMD EPYC).", "The learned potential PET-OMat, screening and relaxations of candidate slabs, 7 runs: from 2.6 min (at most 128 atoms, 1 face) to 14 min (at most 128 atoms, 12 faces) on 16 vCPUs, summing to 44 min.", "r²SCAN single point, 31 runs: from 11 s (27 atoms, 42 k-points) to 16 min (135 atoms, 35 k-points, cell with vacuum) on 16 vCPUs, summing to 1.9 h.", "r²SCAN single point, 5 runs (27 atoms): from 23 s (54 k-points) to 39 s (42 k-points) on 4 vCPUs (AMD EPYC), summing to 2.6 min.", "r²SCAN relaxation in a fixed cell, 2 runs (4 k-points, cell with vacuum): 74 s (81 atoms, 8 steps) and 3.1 min (135 atoms, 11 steps) on 16 vCPUs (AMD EPYC).", "r²SCAN single point with band energies (135 atoms, 6 k-points, bands at 17 k-points, cell with vacuum): 4.5 min on 16 vCPUs (AMD EPYC).", "r²SCAN single point with band energies, 2 runs (27 atoms, bands at 1 k-point): 10 s (16 k-points) and 13 s (3×3×3 k-mesh) on 4 vCPUs (AMD EPYC).", "HSE06 single point (27 atoms, 16 k-points): 14 s on 16 vCPUs (AMD EPYC).", "Together these used 45 vCPU-hours.", "These runs were for 9 cuts of its faces together."]}}